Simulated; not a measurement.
{"series": "dissociative adsorption, as the site's atoms change (reaction: SiHCl₃(g) → SiCl₃* + H*; crystal: Ge; face: (001)-2×1; cover of the other sites: none; site: neighbouring atoms of two dimers in one row)", "what_changes": "the site's atoms", "about": "These values are gathered from the members' own records, and the series may have further members that aren't given here. A pair of members is compared in the methods that have both. The methods disagree on it if two put it in opposite orders, each by more than any stated margin, and it's otherwise too close to tell if one is within that margin. Signs are counted likewise. A percentage is null where the mean size is within the margin. Agreement between methods doesn't show that they're right.", "quantities": [{"quantity": "the barrier from the lowest earlier minimum on the surface to the saddle, in eV", "methods_and_checks": ["Plane-wave PAW DFT on slabs in the DFT code, with no zero-point terms. A learned potential proposed the structures, r²SCAN+rVV10 converged them, and any other method is a single point on those. This sort of step missed our check against measurements. Against 3 measured activation energies of hydrides' and HCl's sticking on Si(001) and Ge(001), with zero-point terms added and the lowest of our mechanisms for each, r²SCAN+rVV10 was off by 0.33 eV on average (98% of their mean size), and too low in each. On the same structures the error was 0.26 eV (77%) in HSE06-D3(BJ), 0.21 eV (62%) in rev-vdW-DF2, 0.19 eV (57%) in RPBE. An apparent activation energy of sticking is only a rough measure of the saddle's energy from the gas. RPBE has no dispersion term, so can put a state that dispersion binds, as it does a large adsorbed molecule, far too high. The methods' agreement is therefore also counted without it."], "members": [{"member": "at neighbouring atoms of two dimers in one row (bare Ge and bare Ge)", "r²SCAN+rVV10": 0.42, "HSE06-D3(BJ)": 0.48, "rev-vdW-DF2": 0.42, "RPBE": 0.48}, {"member": "at neighbouring atoms of two dimers in one row (bare Ge and bare Sn)", "r²SCAN+rVV10": 0.65, "HSE06-D3(BJ)": 0.74, "rev-vdW-DF2": 0.65, "RPBE": 0.7}], "agreement": {"margin": 0.03, "all methods but RPBE": {"on_each_member's_sign": {"agree": 2, "disagree": 0}, "on_each_pair's_order": {"agree": 1, "disagree": 0}}, "all methods": {"on_each_member's_sign": {"agree": 2, "disagree": 0}, "on_each_pair's_order": {"agree": 1, "disagree": 0}}, "HSE06-D3(BJ) against r²SCAN+rVV10": {"on_each_member's_sign": {"agree": 2, "disagree": 0}, "on_each_pair's_order": {"agree": 1, "disagree": 0}, "mean_difference": 0.075, "mean_absolute_difference_as_percent_of_the_mean_size": 14.0, "mean_absolute_difference_in_changes_between_members_as_percent_of_their_mean_size": 13.0}, "rev-vdW-DF2 against r²SCAN+rVV10": {"on_each_member's_sign": {"agree": 2, "disagree": 0}, "on_each_pair's_order": {"agree": 1, "disagree": 0}, "mean_difference": 0.0, "mean_absolute_difference_as_percent_of_the_mean_size": 0.0, "mean_absolute_difference_in_changes_between_members_as_percent_of_their_mean_size": 0.0}, "RPBE against r²SCAN+rVV10": {"on_each_member's_sign": {"agree": 2, "disagree": 0}, "on_each_pair's_order": {"agree": 1, "disagree": 0}, "mean_difference": 0.055, "mean_absolute_difference_as_percent_of_the_mean_size": 10.3, "mean_absolute_difference_in_changes_between_members_as_percent_of_their_mean_size": 4.3}}}, {"quantity": "the largest rise on the whole way from the reactants to the products, any desorption included, in eV", "methods_and_checks": ["Plane-wave PAW DFT on slabs in the DFT code, with no zero-point terms. A learned potential proposed the structures, r²SCAN+rVV10 converged them, and any other method is a single point on those. This sort of step missed our check against measurements. Against 3 measured activation energies of hydrides' and HCl's sticking on Si(001) and Ge(001), with zero-point terms added and the lowest of our mechanisms for each, r²SCAN+rVV10 was off by 0.33 eV on average (98% of their mean size), and too low in each. On the same structures the error was 0.26 eV (77%) in HSE06-D3(BJ), 0.21 eV (62%) in rev-vdW-DF2, 0.19 eV (57%) in RPBE. An apparent activation energy of sticking is only a rough measure of the saddle's energy from the gas. RPBE has no dispersion term, so can put a state that dispersion binds, as it does a large adsorbed molecule, far too high. The methods' agreement is therefore also counted without it."], "members": [{"member": "at neighbouring atoms of two dimers in one row (bare Ge and bare Ge)", "r²SCAN+rVV10": 0.42, "HSE06-D3(BJ)": 0.48, "rev-vdW-DF2": 0.42, "RPBE": 0.73}, {"member": "at neighbouring atoms of two dimers in one row (bare Ge and bare Sn)", "r²SCAN+rVV10": 0.65, "HSE06-D3(BJ)": 0.74, "rev-vdW-DF2": 0.65, "RPBE": 0.97}], "agreement": {"margin": 0.03, "all methods but RPBE": {"on_each_member's_sign": {"agree": 2, "disagree": 0}, "on_each_pair's_order": {"agree": 1, "disagree": 0}}, "all methods": {"on_each_member's_sign": {"agree": 2, "disagree": 0}, "on_each_pair's_order": {"agree": 1, "disagree": 0}}, "HSE06-D3(BJ) against r²SCAN+rVV10": {"on_each_member's_sign": {"agree": 2, "disagree": 0}, "on_each_pair's_order": {"agree": 1, "disagree": 0}, "mean_difference": 0.075, "mean_absolute_difference_as_percent_of_the_mean_size": 14.0, "mean_absolute_difference_in_changes_between_members_as_percent_of_their_mean_size": 13.0}, "rev-vdW-DF2 against r²SCAN+rVV10": {"on_each_member's_sign": {"agree": 2, "disagree": 0}, "on_each_pair's_order": {"agree": 1, "disagree": 0}, "mean_difference": 0.0, "mean_absolute_difference_as_percent_of_the_mean_size": 0.0, "mean_absolute_difference_in_changes_between_members_as_percent_of_their_mean_size": 0.0}, "RPBE against r²SCAN+rVV10": {"on_each_member's_sign": {"agree": 2, "disagree": 0}, "on_each_pair's_order": {"agree": 1, "disagree": 0}, "mean_difference": 0.315, "mean_absolute_difference_as_percent_of_the_mean_size": 58.9, "mean_absolute_difference_in_changes_between_members_as_percent_of_their_mean_size": 4.3}}}, {"quantity": "the saddle's energy from the gas, in eV", "methods_and_checks": ["Plane-wave PAW DFT on slabs in the DFT code, with no zero-point terms. A learned potential proposed the structures, r²SCAN+rVV10 converged them, and any other method is a single point on those. This sort of step missed our check against measurements. Against 3 measured activation energies of hydrides' and HCl's sticking on Si(001) and Ge(001), with zero-point terms added and the lowest of our mechanisms for each, r²SCAN+rVV10 was off by 0.33 eV on average (98% of their mean size), and too low in each. On the same structures the error was 0.26 eV (77%) in HSE06-D3(BJ), 0.21 eV (62%) in rev-vdW-DF2, 0.19 eV (57%) in RPBE. An apparent activation energy of sticking is only a rough measure of the saddle's energy from the gas. RPBE has no dispersion term, so can put a state that dispersion binds, as it does a large adsorbed molecule, far too high. The methods' agreement is therefore also counted without it."], "members": [{"member": "at neighbouring atoms of two dimers in one row (bare Ge and bare Ge)", "r²SCAN+rVV10": 0.0, "HSE06-D3(BJ)": -0.12, "rev-vdW-DF2": 0.04, "RPBE": 0.73}, {"member": "at neighbouring atoms of two dimers in one row (bare Ge and bare Sn)", "r²SCAN+rVV10": 0.24, "HSE06-D3(BJ)": 0.15, "rev-vdW-DF2": 0.27, "RPBE": 0.97}], "agreement": {"margin": 0.03, "all methods but RPBE": {"on_each_member's_sign": {"agree": 1, "disagree": 1}, "on_each_pair's_order": {"agree": 1, "disagree": 0}}, "all methods": {"on_each_member's_sign": {"agree": 1, "disagree": 1}, "on_each_pair's_order": {"agree": 1, "disagree": 0}}, "HSE06-D3(BJ) against r²SCAN+rVV10": {"on_each_member's_sign": {"agree": 1, "disagree": 0, "too_close_to_tell": 1}, "on_each_pair's_order": {"agree": 1, "disagree": 0}, "mean_difference": -0.105, "mean_absolute_difference_as_percent_of_the_mean_size": 87.5, "mean_absolute_difference_in_changes_between_members_as_percent_of_their_mean_size": 12.5}, "rev-vdW-DF2 against r²SCAN+rVV10": {"on_each_member's_sign": {"agree": 1, "disagree": 0, "too_close_to_tell": 1}, "on_each_pair's_order": {"agree": 1, "disagree": 0}, "mean_difference": 0.035, "mean_absolute_difference_as_percent_of_the_mean_size": 29.2, "mean_absolute_difference_in_changes_between_members_as_percent_of_their_mean_size": 4.2}, "RPBE against r²SCAN+rVV10": {"on_each_member's_sign": {"agree": 1, "disagree": 0, "too_close_to_tell": 1}, "on_each_pair's_order": {"agree": 1, "disagree": 0}, "mean_difference": 0.73, "mean_absolute_difference_as_percent_of_the_mean_size": 608.3, "mean_absolute_difference_in_changes_between_members_as_percent_of_their_mean_size": 0.0}}}, {"quantity": "the adsorption energy, in eV", "methods_and_checks": ["Plane-wave PAW DFT on slabs in the DFT code, with no zero-point terms. A learned potential proposed the structures, r²SCAN+rVV10 converged them, and any other method is a single point on those. This sort of step missed our check against measurements. Against 3 measured activation energies of hydrides' and HCl's sticking on Si(001) and Ge(001), with zero-point terms added and the lowest of our mechanisms for each, r²SCAN+rVV10 was off by 0.33 eV on average (98% of their mean size), and too low in each. On the same structures the error was 0.26 eV (77%) in HSE06-D3(BJ), 0.21 eV (62%) in rev-vdW-DF2, 0.19 eV (57%) in RPBE. An apparent activation energy of sticking is only a rough measure of the saddle's energy from the gas. RPBE has no dispersion term, so can put a state that dispersion binds, as it does a large adsorbed molecule, far too high. The methods' agreement is therefore also counted without it."], "members": [{"member": "at neighbouring atoms of two dimers in one row (bare Ge and bare Ge)", "r²SCAN+rVV10": -0.42, "HSE06-D3(BJ)": -0.6, "rev-vdW-DF2": -0.38, "RPBE": 0.25}, {"member": "at neighbouring atoms of two dimers in one row (bare Ge and bare Sn)", "r²SCAN+rVV10": -0.41, "HSE06-D3(BJ)": -0.6, "rev-vdW-DF2": -0.37, "RPBE": 0.28}], "agreement": {"margin": 0.03, "all methods but RPBE": {"on_each_member's_sign": {"agree": 2, "disagree": 0}, "on_each_pair's_order": {"agree": 0, "disagree": 0, "too_close_to_tell": 1}}, "all methods": {"on_each_member's_sign": {"agree": 0, "disagree": 2}, "on_each_pair's_order": {"agree": 0, "disagree": 0, "too_close_to_tell": 1}}, "HSE06-D3(BJ) against r²SCAN+rVV10": {"on_each_member's_sign": {"agree": 2, "disagree": 0}, "on_each_pair's_order": {"agree": 0, "disagree": 0, "too_close_to_tell": 1}, "mean_difference": -0.185, "mean_absolute_difference_as_percent_of_the_mean_size": 44.6, "mean_absolute_difference_in_changes_between_members_as_percent_of_their_mean_size": null}, "rev-vdW-DF2 against r²SCAN+rVV10": {"on_each_member's_sign": {"agree": 2, "disagree": 0}, "on_each_pair's_order": {"agree": 0, "disagree": 0, "too_close_to_tell": 1}, "mean_difference": 0.04, "mean_absolute_difference_as_percent_of_the_mean_size": 9.6, "mean_absolute_difference_in_changes_between_members_as_percent_of_their_mean_size": null}, "RPBE against r²SCAN+rVV10": {"on_each_member's_sign": {"agree": 0, "disagree": 2}, "on_each_pair's_order": {"agree": 0, "disagree": 0, "too_close_to_tell": 1}, "mean_difference": 0.68, "mean_absolute_difference_as_percent_of_the_mean_size": 163.9, "mean_absolute_difference_in_changes_between_members_as_percent_of_their_mean_size": null}}}, {"quantity": "the reaction energy, in eV", "methods_and_checks": ["Plane-wave PAW DFT on slabs in the DFT code, with no zero-point terms. A learned potential proposed the structures, r²SCAN+rVV10 converged them, and any other method is a single point on those. This sort of step missed our check against measurements. Against 3 measured activation energies of hydrides' and HCl's sticking on Si(001) and Ge(001), with zero-point terms added and the lowest of our mechanisms for each, r²SCAN+rVV10 was off by 0.33 eV on average (98% of their mean size), and too low in each. On the same structures the error was 0.26 eV (77%) in HSE06-D3(BJ), 0.21 eV (62%) in rev-vdW-DF2, 0.19 eV (57%) in RPBE. An apparent activation energy of sticking is only a rough measure of the saddle's energy from the gas. RPBE has no dispersion term, so can put a state that dispersion binds, as it does a large adsorbed molecule, far too high. The methods' agreement is therefore also counted without it."], "members": [{"member": "at neighbouring atoms of two dimers in one row (bare Ge and bare Ge)", "r²SCAN+rVV10": -1.56, "HSE06-D3(BJ)": -1.69, "rev-vdW-DF2": -1.24, "RPBE": -0.58}, {"member": "at neighbouring atoms of two dimers in one row (bare Ge and bare Sn)", "note": "In RPBE another of its products lies lower.", "r²SCAN+rVV10": -1.16, "HSE06-D3(BJ)": -1.33, "rev-vdW-DF2": -0.9, "RPBE": -0.19}], "agreement": {"margin": 0.03, "all methods but RPBE": {"on_each_member's_sign": {"agree": 2, "disagree": 0}, "on_each_pair's_order": {"agree": 1, "disagree": 0}}, "all methods": {"on_each_member's_sign": {"agree": 2, "disagree": 0}, "on_each_pair's_order": {"agree": 1, "disagree": 0}}, "HSE06-D3(BJ) against r²SCAN+rVV10": {"on_each_member's_sign": {"agree": 2, "disagree": 0}, "on_each_pair's_order": {"agree": 1, "disagree": 0}, "mean_difference": -0.15, "mean_absolute_difference_as_percent_of_the_mean_size": 11.0, "mean_absolute_difference_in_changes_between_members_as_percent_of_their_mean_size": 10.0}, "rev-vdW-DF2 against r²SCAN+rVV10": {"on_each_member's_sign": {"agree": 2, "disagree": 0}, "on_each_pair's_order": {"agree": 1, "disagree": 0}, "mean_difference": 0.29, "mean_absolute_difference_as_percent_of_the_mean_size": 21.3, "mean_absolute_difference_in_changes_between_members_as_percent_of_their_mean_size": 15.0}, "RPBE against r²SCAN+rVV10": {"on_each_member's_sign": {"agree": 2, "disagree": 0}, "on_each_pair's_order": {"agree": 1, "disagree": 0}, "mean_difference": 0.975, "mean_absolute_difference_as_percent_of_the_mean_size": 71.7, "mean_absolute_difference_in_changes_between_members_as_percent_of_their_mean_size": 2.5}}}]}